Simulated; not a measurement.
{"formula": "MgAl2TeS6", "space_group": "C2/c", "property": "phonon spectrum", "method": {"name": "harmonic phonons by finite displacements in r²SCAN", "program": "The DFT code for the forces and phonopy 4.13 for the interpolation, with our own scripts for the force constants and sums", "known_error": "In our tests of r²SCAN on insulators without moments, the highest optical frequency at Γ, without any longitudinal shift, was typically 1.3% from the measured one (91 crystals) and the entropy at 298 K 1.2% (62), with nine in ten within about 6 and 4%, but one soft polar mode was 30% too low."}, "notes": ["The force constants are from frozen waves at 6 distinct wavevectors, on a superlattice that is at least 13 Å across.", "The LO–TO splitting is from Born charges and ε∞ found by perturbation theory with r²SCAN.", "The optical frequencies at Γ are without the shift of the longitudinal modes.", "The sums over the modes are given whether or not the crystal survives to each temperature, and leave out anharmonicity and thermal expansion.", "An instability between the calculated wavevectors could be missed, as could a weak one to a uniform strain.", "The Debye temperature is that of a Debye spectrum with the same mean frequency, and can lie far from the usual one, which rests on the sound waves.", "The dispersion's lines are in the reciprocal axes of the conventional cell, and run from Γ up to the wave that doubles the primitive cell. A point with * is interpolated, which is least sure for the lowest branches, and can make a real mode imaginary. At ζ = 0 the longitudinal modes have their shift for that direction.", "Wavevectors q are in the reciprocal axes of the conventional cell.", "The values leave out spin–orbit coupling.", "The remaining notes are on the crystal's structure and ground state.", "The gap in r²SCAN is typically 20 to 30% too narrow, by our tests."], "structure": {"cell": {"a": 12.347, "b": 10.736, "c": 6.716, "beta": 103.91}, "sites": [["Mg", "4e", 0, 0.097, 0.25], ["Al", "8f", 0.1971, 0.4074, 0.248], ["Te", "4e", 0, 0.7339, 0.25], ["S", "8f", 0.1082, 0.0951, 0.6358], ["S", "8f", 0.1354, 0.2234, 0.112], ["S", "8f", 0.1393, 0.4331, 0.5367]], "relaxed_in": "r²SCAN", "starting_structure": "a calculated one from the Alexandria database"}, "values": {"has_imaginary_modes": false, "highest_frequency_cm-1": 512, "optical_frequencies_at_gamma_cm-1": [62, 68, 78, 78, 87, 91, 94, 98, 108, 116, 124, 127, 130, 137, 137, 147, 155, 159, 168, 174, 180, 186, 193, 206, 213, 217, 221, 229, 243, 244, 245, 246, 254, 268, 277, 279, 290, 305, 308, 319, 328, 339, 341, 346, 352, 360, 390, 420, 423, 427, 428, 451, 455, 468, 470, 475, 477], "highest_longitudinal_frequency_at_gamma_cm-1": 512, "frequencies_at_zone_boundary_cm-1": {"q = (1/2, 1/2, 0)": [48, 51, 57, 62, 68, 72, 82, 86, 96, 96, 104, 112, 112, 124, 128, 135, 140, 143, 149, 154, 164, 165, 173, 181, 181, 187, 199, 211, 219, 220, 226, 241, 246, 251, 254, 261, 271, 275, 286, 289, 293, 296, 323, 324, 335, 343, 356, 361, 390, 393, 420, 420, 427, 430, 452, 457, 468, 472, 474, 499], "q = (1, 0, 0)": [50, 54, 58, 59, 69, 79, 88, 93, 98, 100, 105, 110, 113, 130, 133, 136, 140, 149, 156, 156, 156, 160, 173, 178, 185, 186, 208, 209, 212, 221, 224, 229, 242, 250, 254, 261, 266, 270, 284, 290, 302, 307, 308, 313, 339, 355, 362, 368, 380, 410, 412, 425, 425, 433, 452, 461, 468, 468, 478, 493], "q = (0, 0, 1/2)": [60, 60, 64, 64, 79, 79, 91, 91, 94, 94, 115, 115, 120, 120, 130, 130, 144, 144, 152, 152, 173, 173, 177, 177, 178, 178, 196, 196, 209, 209, 244, 244, 246, 246, 251, 251, 271, 271, 283, 283, 305, 305, 331, 331, 347, 347, 350, 350, 376, 376, 390, 390, 453, 453, 470, 470, 478, 478, 485, 485], "q = (1, 0, 1/2)": [62, 62, 76, 76, 80, 80, 90, 90, 108, 108, 111, 111, 120, 120, 126, 126, 135, 135, 163, 163, 169, 169, 176, 176, 182, 182, 200, 200, 206, 206, 240, 240, 242, 242, 258, 258, 268, 268, 292, 292, 298, 298, 309, 309, 346, 346, 361, 361, 381, 381, 403, 403, 455, 455, 462, 462, 476, 476, 479, 479], "q = (1/2, 1/2, 1/2)": [63, 67, 67, 73, 84, 86, 88, 90, 91, 107, 108, 111, 120, 123, 124, 130, 138, 141, 153, 160, 169, 169, 173, 178, 182, 191, 194, 196, 202, 213, 232, 240, 246, 249, 254, 256, 265, 271, 287, 295, 298, 301, 326, 327, 333, 339, 353, 366, 377, 383, 394, 396, 448, 456, 468, 468, 476, 477, 480, 484]}, "dispersion_cm-1": {"(ζ, 0, 0)": {"ζ = 0": [0, 0, 0, 62, 73, 78, 78, 87, 91, 95, 99, 113, 116, 124, 127, 130, 137, 143, 147, 159, 160, 168, 179, 180, 186, 193, 206, 213, 217, 221, 230, 243, 244, 245, 246, 261, 268, 277, 279, 290, 305, 308, 321, 328, 339, 342, 346, 352, 390, 420, 420, 423, 427, 428, 455, 457, 469, 470, 475, 477], "ζ = 1/2*": [37, 37, 59, 63, 71, 76, 83, 87, 92, 97, 106, 108, 111, 123, 131, 132, 143, 144, 152, 155, 161, 162, 176, 178, 191, 192, 200, 208, 216, 222, 228, 231, 246, 251, 256, 256, 271, 274, 282, 292, 295, 296, 322, 323, 338, 350, 353, 362, 385, 416, 419, 422, 424, 431, 452, 460, 468, 469, 476, 487], "ζ = 1": [50, 54, 58, 59, 69, 79, 88, 93, 98, 100, 105, 110, 113, 130, 133, 136, 140, 149, 156, 156, 156, 160, 173, 178, 185, 186, 208, 209, 212, 221, 224, 229, 242, 250, 254, 261, 266, 270, 284, 290, 302, 307, 308, 313, 339, 355, 362, 368, 380, 410, 412, 425, 425, 433, 452, 461, 468, 468, 478, 493]}, "(0, ζ, 0)": {"ζ = 0": [0, 0, 0, 62, 68, 78, 78, 87, 95, 98, 99, 108, 116, 126, 127, 130, 137, 141, 147, 155, 159, 168, 174, 180, 186, 193, 206, 213, 218, 223, 229, 244, 245, 246, 254, 254, 268, 279, 284, 290, 308, 308, 319, 328, 339, 341, 346, 360, 363, 390, 423, 423, 427, 428, 451, 455, 468, 469, 475, 512], "ζ = 1/2*": [36, 46, 58, 65, 65, 80, 82, 87, 88, 96, 105, 113, 117, 121, 131, 134, 138, 140, 148, 154, 163, 168, 168, 176, 185, 190, 204, 215, 218, 222, 225, 235, 239, 250, 259, 264, 269, 278, 281, 289, 305, 307, 312, 315, 338, 346, 359, 366, 366, 397, 418, 425, 427, 430, 453, 458, 469, 472, 473, 504], "ζ = 1": [50, 54, 58, 59, 69, 79, 88, 93, 98, 100, 105, 110, 113, 130, 133, 136, 140, 149, 156, 156, 156, 160, 173, 178, 185, 186, 208, 209, 212, 221, 224, 229, 242, 250, 254, 261, 266, 270, 284, 290, 302, 307, 308, 313, 339, 355, 362, 368, 380, 410, 412, 425, 425, 433, 452, 461, 468, 468, 478, 493]}, "(0, 0, ζ)": {"ζ = 0": [0, 0, 0, 62, 78, 78, 85, 87, 91, 95, 105, 111, 116, 124, 127, 130, 137, 137, 147, 158, 159, 168, 174, 180, 186, 193, 206, 213, 217, 221, 238, 243, 244, 245, 246, 268, 273, 277, 290, 292, 305, 308, 325, 328, 339, 346, 350, 352, 360, 390, 420, 423, 427, 428, 455, 465, 469, 475, 477, 504], "ζ = 1/4*": [35, 35, 65, 71, 75, 84, 85, 87, 98, 99, 104, 111, 116, 121, 128, 130, 133, 140, 146, 154, 159, 165, 176, 180, 196, 196, 199, 204, 206, 217, 235, 238, 240, 251, 257, 266, 268, 275, 282, 289, 305, 307, 327, 332, 341, 346, 350, 353, 362, 390, 399, 401, 444, 454, 456, 468, 473, 475, 479, 499], "ζ = 1/2": [60, 60, 64, 64, 79, 79, 91, 91, 94, 94, 115, 115, 120, 120, 130, 130, 144, 144, 152, 152, 173, 173, 177, 177, 178, 178, 196, 196, 209, 209, 244, 244, 246, 246, 251, 251, 271, 271, 283, 283, 305, 305, 331, 331, 347, 347, 350, 350, 376, 376, 390, 390, 453, 453, 470, 470, 478, 478, 485, 485]}}, "density_of_states": {"bin_width_cm-1": 40, "percent_of_modes": [1, 8, 13, 12, 12, 8, 11, 8, 7, 5, 4, 10, 2]}, "mean_frequency_cm-1": 242, "mean_frequency_by_element_cm-1": {"Mg": 227, "Al": 320, "Te": 116, "S": 239}, "debye_temperature_of_the_mean_frequency_K": 463, "widest_gap_cm-1": 0, "zero_point_energy_meV_per_atom": 44.9, "vibrational_free_energy_meV_per_atom": {"50 K": 45, "100 K": 42, "200 K": 28, "298 K": 4, "600 K": -109, "1000 K": -316}, "vibrational_entropy_J_per_K_mol_atoms": {"50 K": 2.5, "100 K": 8.1, "200 K": 18.9, "298 K": 27.1, "600 K": 43.3, "1000 K": 55.7}, "isochoric_heat_capacity_J_per_K_mol_atoms": {"50 K": 5.0, "100 K": 11.7, "200 K": 19.0, "298 K": 21.8, "600 K": 24.1, "1000 K": 24.6}, "isochoric_specific_heat_at_298_K_J_per_g_K": 0.548, "mean_on_site_force_constant_N_per_m": {"Mg": 85, "Al": 195, "Te": 148, "S": 135}, "rms_displacement_along_one_axis_at_298_K_Å": {"Mg": 0.114, "Al": 0.097, "Te": 0.1, "S": 0.107}, "rms_displacement_along_one_axis_at_0_K_Å": {"Mg": 0.062, "Al": 0.053, "Te": 0.04, "S": 0.055}, "rms_displacement_by_axis_at_298_K_Å": {"Mg": {"a": 0.118, "b": 0.118, "c": 0.105}, "Al": {"a": 0.096, "b": 0.101, "c": 0.095}, "Te": {"a": 0.104, "b": 0.093, "c": 0.104}, "S": {"a": 0.11, "b": 0.108, "c": 0.102}}}, "ground_state": {"method": "r²SCAN", "program": "dft", "energy_above_hull_meV_per_atom": 74, "magnetic_order": "none"}, "notes_on_the_results": {"notes": ["The zone's boundary is listed only where a wave doubles the cell. The softest mode there has 47% of its kinetic energy on Te and 36% on S, and moves the atoms mostly along c.", "The spectrum has no gap wider than 6 cm⁻¹."]}, "run_times": {"this_property": ["r²SCAN single point, 142 runs: from 7 s (20 atoms, 64 k-points) to 1.7 min (40 atoms, 32 k-points) on 16 vCPUs, summing to 78 min.", "r²SCAN DFPT permittivity and Born charges with their ground state (20 atoms, 40 k-points, further k-points of its own for the field's response): 52 s on 16 vCPUs (Intel Xeon).", "phonopy, phonon spectrum and thermal properties from given force constants (20 atoms): 9 s on 4 vCPUs (Intel Xeon).", "phonopy, phonon density of states from given force constants (20 atoms): 4 s on 4 vCPUs (Intel Xeon).", "phonopy, phonon dispersion from given force constants (20 atoms): 1 s on 4 vCPUs (Intel Xeon).", "Together these used 21 vCPU-hours."]}}